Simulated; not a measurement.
{"formula": "K3MnO4", "space_group": "P2_13", "property": "band gap", "method": {"name": "HSE06, without phonons or spin–orbit coupling", "program": "dft", "known_error": "In our tests on 44 magnetic insulators of 3d metals, HSE06 missed the measured gap, mostly an edge of absorption, by 0.7 eV on average, and was usually too wide."}, "notes": ["The least direct gap is taken within one spin.", "HSE06's band edges were sought on its k-mesh, at points where the ground state's bands lie at or near their edges, and where its own levels pointed to a narrower gap. So a place that symmetry doesn't fix is usually taken from those bands, and is only rough.", "Excitations within a partly filled d shell can absorb light far below this gap.", "Coordinates of k are in the reciprocal axes of the conventional cell.", "The remaining notes are on the crystal's structure and ground state.", "r²SCAN+U can choose the wrong magnetic order, or give one to a crystal that really has none."], "caution": "The crystal's structure or ground state is in some doubt; see the notes after the results.", "values": {"band_gap_eV": 3.74, "gap_type": "indirect", "valence_top_at": "Γ", "conduction_bottom_at": "R", "least_direct_gap_eV": 3.79, "least_direct_gap_at": "near k = (0.07, 0, 0)", "sizes_of_the_largest_moments_within_atomic_spheres_μB": {"Mn": 1.56}}, "structure": {"cell": {"a": 8.208}, "sites": [["K", "4a", 0.0133, 0.0133, 0.0133], ["K", "4a", 0.5357, 0.5357, 0.5357], ["K", "4a", 0.7851, 0.7851, 0.7851], ["Mn", "4a", 0.2359, 0.2359, 0.2359], ["O", "4a", 0.3536, 0.3536, 0.3536], ["O", "12b", 0.0362, 0.2515, 0.289]], "relaxed_in": "r²SCAN+U (U = 1.7 eV on Mn)", "starting_structure": "a calculated one from the Materials Cloud three-dimensional crystals database, as copied in the data set Massive Atomic Diversity"}, "ground_state": {"method": "r²SCAN+U", "program": "dft", "energy_above_hull_meV_per_atom": 19, "band_gap_eV": 2.31, "magnetic_order": "ferromagnetic", "kind_of_order_is_decided_in_this_method": false}, "notes_on_the_results": {"notes": ["Both edges belong to the majority spin.", "The remaining notes are on the crystal's structure and ground state.", "The crystal lies 19 meV per atom above another structure of this formula, one built by analogy with a form of K₃CrO₄, in space group Pnma.", "The magnetic order is undecided, since the lowest states are too close to rank with confidence.", "The gap depends on the order: in r²SCAN+U and on the same k-points, another state, with opposed spins and no net moment, has a gap that is 0.12 eV wider."]}, "run_times": {"this_property": ["HSE06 single point with band energies (32 atoms, 3×3×3 k-mesh, bands at 5 k-points, spin-polarised): 92 s on 32 vCPUs (AMD EPYC)."]}}